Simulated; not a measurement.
{"formula": "La2MgCo", "space_group": "P4/mmm", "property": "plasma frequency and Fermi velocity", "method": {"name": "r²SCAN", "program": "The DFT code and BoltzTraP2 26.3.1", "known_error": "In our tests on 28 metals, its plasma frequencies missed the measured ones by 13% in the median and were mostly too high, most of all in the magnets Fe and FeSn, at 1.7 and 2.6 times the measured."}, "notes": ["BoltzTraP2 interpolated the bands from 1140 irreducible k-points. The sums over the Fermi surface are at 300 K, without spin–orbit coupling. The plasma frequency is Drude's, unscreened. All electrons are taken to have one mean free path λ, which isn't calculated. Correlations that make electrons heavier are left out.", "These are the figures of the magnetic order that is given, and can change much with that order.", "The remaining notes are on the crystal's structure and ground state.", "r²SCAN puts the magnetic metals Cr, Fe and Co too low in energy beside many of their compounds, so one that has been made can seem unstable, most of all where that element is among its competing phases.", "r²SCAN can give a metal moments that are too large, or that the real one lacks, and can choose the wrong order."], "structure": {"cell": {"a": 3.598, "c": 8.467}, "sites": [["La", "2g", 0, 0, 0.2965], ["Mg", "1c", 0.5, 0.5, 0], ["Co", "1d", 0.5, 0.5, 0.5]], "relaxed_in": "r²SCAN", "starting_structure": "a calculated one from the Alexandria database"}, "values": {"plasma_frequency_eV": 4.04, "rms_fermi_velocity_1e5_m_per_s": 5.2, "resistivity_times_mean_free_path_1e-16_ohm_m2": 16.3, "lowest_plasma_frequency_eV": 3.21, "highest_plasma_frequency_eV": 4.4, "resistivity_times_mean_free_path_along_best_axis_1e-16_ohm_m2": 13.7, "resistivity_times_mean_free_path_along_worst_axis_1e-16_ohm_m2": 26.4, "spin_polarisation_of_current_percent": 10}, "ground_state": {"method": "r²SCAN", "program": "dft", "energy_above_hull_meV_per_atom": 53, "magnetic_order": "ferromagnetic"}, "notes_on_the_results": {"notes": ["The plasma frequency is 4.40 eV in the ab plane and 3.21 along c, with a root mean square of 4.04.", "The resistivity times λ is 13.7 × 10⁻¹⁶ Ω m² in the ab plane and 26.4 along c, with a harmonic mean of 16.3.", "The mean plasma frequency is 2.99 eV for the majority spin and 2.72 eV for the minority spin, which add in squares. In these sums the two spins have 0.31 and 0.32 states per eV and atom, with root-mean-square velocities of 5.47 and 4.92 × 10⁵ m/s. With one relaxation time, the current's spin polarisation is 10%, in favour of the majority spin."]}, "run_times": {"this_property": ["r²SCAN single point with band energies, 7 runs (4 atoms, 1,936 k-points, spin-polarised): from 10 s (bands at 320 k-points) to 43 s (bands at 440 k-points) on 16 vCPUs, summing to 2.8 min.", "BoltzTraP2, band interpolation and Boltzmann transport, 4 runs (4 atoms, 8 bands): from 5 s (75 irreducible k-points) to 11 s (1,140 irreducible k-points) on 4 vCPUs (AMD EPYC), summing to 26 s.", "Together these used 46 vCPU-minutes."]}}